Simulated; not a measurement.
{"formula": "SrSnF6", "space_group": "Fm-3m", "property": "band gap", "method": {"name": "HSE06, without phonons or spin–orbit coupling, but for the values that name the coupling", "program": "dft"}, "notes": ["The change that spin–orbit coupling makes to the gap is from HSE06 made self-consistent with it."], "caution": "The crystal's structure or ground state is in some doubt; see the notes after the results.", "structure": {"cell": {"a": 8.756}, "sites": [["Sr", "4a", 0, 0, 0], ["Sn", "4b", 0.5, 0.5, 0.5], ["F", "24e", 0.275, 0, 0]], "relaxed_in": "r²SCAN", "starting_structure": "a calculated one, made by putting other elements into a structure from the Materials Project or the Crystallography Open Database and relaxing it with the learned potential PET-OMat"}, "values": {"band_gap_eV": 8.1, "gap_type": "direct", "valence_top_at": "Γ", "conduction_bottom_at": "Γ", "least_direct_gap_eV": 8.1, "band_gap_with_spin_orbit_eV": 8.09, "least_direct_gap_with_spin_orbit_eV": 8.09}, "ground_state": {"method": "r²SCAN", "program": "dft", "energy_above_hull_meV_per_atom": 16, "band_gap_eV": 6.7, "band_gap_with_spin_orbit_eV": 6.7, "magnetic_order": "none"}, "notes_on_the_results": {"notes": ["The remaining notes are on the crystal's structure and ground state.", "The crystal lies 16 meV per atom above another structure of this formula, one from our own calculations in space group P4_2/m."], "on_the_method": {"known_error": "In our tests on 19 halides to which it gave over 6 eV, HSE06 was 2 eV narrower than the measured gap on average."}}, "run_times": {"this_property": ["HSE06 single point with band energies (8 atoms, 3×3×3 k-mesh, bands at 3 k-points): 7 s on 16 vCPUs (AMD EPYC).", "HSE06 single point (8 atoms, 3×3×3 k-mesh): 6 s on 16 vCPUs (AMD EPYC).", "HSE06+SOC single point (8 atoms, 3×3×3 k-mesh): 21 s on 16 vCPUs (AMD EPYC).", "Together these used 9.1 vCPU-minutes."]}}